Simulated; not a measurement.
{"formula": "CsCeCuS3", "space_group": "Cmcm", "property": "Bader charges", "method": {"name": "r²SCAN+rVV10, with Bader's analysis of the density", "program": "our DFT code", "known_error": "In our tests on over 100 crystals, our DFT code's and VASP's mean charges of an element differed by 0.01 e in the median, and by about 0.3 e at most, in perchlorates, where our DFT code's match a calculation with all the electrons."}, "notes": ["A Bader charge is not an oxidation state: in a salt it's usually smaller, and in an alloy it also counts how the atoms share the space.", "Our own script averages the atoms' charges, and gives any maximum of the density on a bond between two like atoms of a non-metal or metalloid to those atoms.", "The remaining notes are on the crystal's structure and ground state.", "r²SCAN leaves the 4f electron of trivalent Ce at the Fermi level, which can make an insulator a metal. A partly filled 4f shell has several states in r²SCAN, and a calculation can end in one that is up to 0.1 eV per atom above the lowest.", "r²SCAN+rVV10 puts Cu's and Ag's filled d levels too high, so such a compound's gap is typically 0.6 to 1.1 eV too narrow, and can close."], "caution": "The crystal's structure or ground state is in some doubt; see the notes after the results.", "values": {"mean_charges_e": {"Cs": 0.82, "Ce": 1.92, "Cu": 0.48, "S": -1.07}, "mean_basin_volumes_Å3": {"Cs": 36.2, "Ce": 18.1, "Cu": 13.6, "S": 30.0}}, "structure": {"cell": {"a": 4.023, "b": 15.088, "c": 10.41}, "sites": [["Cs", "4c", 0, 0.2606, 0.25], ["Ce", "4a", 0, 0, 0], ["Cu", "4c", 0, 0.5351, 0.25], ["S", "4c", 0, 0.9488, 0.25], ["S", "8f", 0, 0.3852, 0.5625]], "relaxed_in": "r²SCAN+rVV10", "starting_structure": "a calculated one from the Materials Project"}, "ground_state": {"method": "r²SCAN+rVV10", "program": "our DFT code", "energy_above_hull_meV_per_atom": 0, "magnetic_order": "none"}, "notes_on_the_results": {"notes": ["The remaining notes are on the crystal's structure and ground state.", "Its Ce comes out tetravalent, with no moment, which is doubtful in a compound without N, O, F or Cl: in our tests Ce was trivalent in all 30 such compounds that had a gap and a measured structure, though most of their formulas ask for that. So the real crystal, if it exists, may have moments on Ce, and then a narrower gap or none, whatever the method's usual error."]}, "run_times": {"this_property": ["Our DFT code, r²SCAN+rVV10 single point with Bader charges (12 atoms, 120 k-points): 79 s on 4 vCPUs (AMD EPYC)."]}}